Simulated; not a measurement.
{"formula": "V3Mn8In", "space_group": "P3m1", "property": "relaxed structure and formation energy", "method": {"name": "r²SCAN", "program": "dft", "known_error": "On magnetic metals in our tests, it missed measured formation enthalpies by 0.08 eV per atom and volumes by 2% on average. Its competing phases and elements may have used any of our builds. Put on one zero, their energies agreed within 0.13 meV per atom in nine of ten, but about one magnetic run in fifty ended in another state."}, "notes": ["DFT took every step of the relaxation. No distortion of lower symmetry was looked for, except any that an order of spins or orbitals brings, so the crystal may be unstable against one.", "The hull is built from a list of measured and predicted phases of these elements, in the same method. Most of those were relaxed by a learned potential and then loosely by DFT, which in a few left the potential's cell as it was.", "In our tests the cohesive energies of 22 transition metals missed by 0.4 eV per atom on average, and a compound carries its elements' errors in proportion.", "The states at the Fermi level are averaged over about 0.1 eV.", "A label such as V1 counts that element's sites, in the structure's order.", "Our list of phases has no other structure of this formula, so none was compared.", "r²SCAN can give a metal moments that are too large, or that the real one lacks, and can choose the wrong order.", "r²SCAN's large moments on Mn made several metals' volumes over 5% too large in our tests."], "caution": "Some of these results are doubtful; see the notes after them.", "structure": {"cell": {"a": 5.026, "c": 7.946}, "sites": [["V", "1a", 0, 0, 0], ["V", "1a", 0, 0, 0.362], ["V", "1b", "1/3", "2/3", 0.4943], ["Mn", "1c", "2/3", "1/3", 0.4299], ["Mn", "1c", "2/3", "1/3", 0.9325], ["Mn", "3d", 0.4953, 0.5047, 0.1894], ["Mn", "3d", 0.8391, 0.1609, 0.6729], ["In", "1b", "1/3", "2/3", 0.865]], "relaxed_in": "r²SCAN", "before_relaxation": {"source": "a guess, made by putting other elements into a known structure and scaling its cell", "space_group": "P3m1", "cell": {"a": 5.103, "c": 8.181}, "sites": [["V", "1a", 0, 0, 0], ["V", "1a", 0, 0, 0.3817], ["V", "1b", "1/3", "2/3", 0.5121], ["Mn", "1c", "2/3", "1/3", 0.4365], ["Mn", "1c", "2/3", "1/3", 0.9415], ["Mn", "3d", 0.4964, 0.5036, 0.19], ["Mn", "3d", 0.8345, 0.1655, 0.6927], ["In", "1b", "1/3", "2/3", 0.8799]]}}, "values": {"formation_energy_eV_per_atom": 0.056, "energy_above_hull_meV_per_atom": 189, "cohesive_energy_eV_per_atom": 3.46, "band_gap_eV": 0.0, "states_at_fermi_level_per_eV_per_atom": 0.76, "unenhanced_sommerfeld_coefficient_mJ_per_K2_per_mol_of_atoms": 1.78, "density_g_per_cm3": 6.76, "volume_Å3_per_atom": 14.49, "magnetic_order": "antiferromagnetic", "kind_of_order_is_decided_in_this_method": true, "net_moment_μB_per_formula_unit": 0.0, "dimensions_of_bonding": 3, "is_polar": true, "nearest_neighbours_Å": {"Mn–Mn": 2.42, "V–Mn": 2.8, "V–V": 2.88, "Mn–In": 2.94}, "neighbours": {"V1": "1 V at 2.88 Å, 12 Mn (6 at 2.93 and 6 at 2.95 Å) and 3 In at 3.09 Å", "V2": "12 Mn (3 at 2.84, 6 at 2.86 and 3 at 2.95 Å) and 4 V (1 at 2.88 and 3 at 3.09 Å)", "V3": "12 Mn (3 at 2.80, 6 at 2.89 and 3 at 2.95 Å), 1 In at 2.95 Å and 3 V at 3.09 Å", "Mn1": "6 Mn (3 at 2.42 and 3 at 2.45 Å) and 6 V at 2.95 Å [icosahedron]", "Mn2": "6 Mn (3 at 2.53 and 3 at 2.55 Å), 3 V at 2.95 Å and 3 In at 2.95 Å [icosahedron]", "Mn3": "6 Mn at 2.42 to 2.58 Å, 5 V (1 at 2.80, 2 at 2.86 and 2 at 2.93 Å) and 1 In at 2.94 Å [icosahedron]", "Mn4": "6 Mn at 2.43 to 2.60 Å, 4 V (1 at 2.84, 2 at 2.89 and 1 at 2.95 Å) and 2 In at 2.94 Å [icosahedron]", "In": "12 Mn (9 at 2.94 and 3 at 2.95 Å) and 4 V (1 at 2.95 and 3 at 3.09 Å)"}, "lowest_mixture_of_other_formulas": [{"formula": "VMn2", "space_group": "I4/mmm", "share_of_atoms": 0.5, "formation_energy_eV_per_atom": -0.161, "structure_is_by_analogy": true}, {"formula": "Mn2VIn", "space_group": "Fm-3m", "share_of_atoms": 0.333, "formation_energy_eV_per_atom": -0.156, "structure_is_from": "the Materials Project"}, {"formula": "Mn", "share_of_atoms": 0.167}], "energy_above_that_mixture_meV_per_atom": 189}, "notes_on_the_results": {"notes": ["Started from a learned potential's guess instead, DFT relaxes the crystal into another form, which isn't clearly lower.", "The formation energy is relative to bcc V, antiferromagnetic δ-Mn (lower in r²SCAN than its usual form) and tetragonal In.", "In its magnetic order, a distortion strains the crystal by up to 0.7% and shifts atoms by up to 0.08 Å, which is averaged out in the structure that is given."]}, "run_times": {"relaxation_and_ground_state": ["The learned potential PET-OMat, first guess at the structure, which DFT may not use (12 atoms): 11 s on 4 vCPUs (Intel Xeon).", "r²SCAN single point, 3 runs (12 atoms, spin-polarised): from 97 s (75 k-points) to 2.4 min (288 k-points, light settings) on 4 vCPUs, summing to 5.7 min.", "r²SCAN relaxation, 23 runs (spin-polarised): from 13 s (12 atoms, 288 k-points, 2 steps) to 83 s (24 atoms, 120 k-points, 10 steps) on 16 vCPUs, summing to 19 min.", "r²SCAN single point, 49 runs (12 atoms, 288 k-points, spin-polarised, light settings): 26 to 76 s each on 4 vCPUs (AMD EPYC), summing to 32 min.", "r²SCAN single point, 114 runs (spin-polarised): from 11 s (24 atoms, 144 k-points, light settings) to 2.4 min (12 atoms, 288 k-points, light settings) on 16 vCPUs, summing to 58 min.", "r²SCAN single point with band energies (24 atoms, 240 k-points, bands at 195 k-points, spin-polarised): 3.1 min on 16 vCPUs (AMD EPYC).", "Together these used 24 vCPU-hours."]}}